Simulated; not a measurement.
{"formula": "Rh3Pd", "space_group": "P4/mmm", "property": "electric field gradients and quadrupole couplings", "method": {"name": "r²SCAN", "program": "our DFT code", "known_error": "In our tests on 74 crystals, 83 quadrupole couplings of various elements lay typically 10% from the measured ones, and within 25% four times in five, though small ones can be far off."}, "notes": ["The gradients are for atoms at rest. Vzz is the tensor's principal value of largest size. A coupling is the size of eQVzz/h, for the isotope's tabulated quadrupole moment Q (Stone, IAEA, INDC(NDS)-0833, 2021). A site's number counts its element's sites in the structure's order.", "The gradient at Pd is what is left of large parts that cancel. In our repeats of gradients over 0.3 × 10²¹ V/m² that passed our other checks, our DFT code's and VASP's sizes differed by over a quarter at 3 of 36 sites of Pd and 12 of 55 of Pt."], "caution": "Some of these results are doubtful; see the notes after them.", "values": {"sites": {"Rh1": {"Vzz_1e21_V_per_m2": -1.31, "asymmetry": 0.0}, "Rh2": {"Vzz_1e21_V_per_m2": -0.11, "asymmetry": 0.0}, "Pd": {"Vzz_1e21_V_per_m2": 1.75, "asymmetry": 0.0, "Vzz_axis": "along c", "isotope": "105Pd", "quadrupole_coupling_size_MHz": 28.0, "highest_NQR_line_MHz": 8.4}}}, "structure": {"cell": {"a": 2.704, "c": 7.672}, "sites": [["Rh", "1a", 0, 0, 0], ["Rh", "2h", 0.5, 0.5, 0.2412], ["Pd", "1b", 0, 0, 0.5]], "relaxed_in": "r²SCAN", "starting_structure": "a calculated one from the Alexandria database"}, "ground_state": {"method": "r²SCAN", "program": "our DFT code", "energy_above_hull_meV_per_atom": 50, "magnetic_order": "none"}, "notes_on_the_results": {"notes": ["By Löwdin's projections, Pd's d orbitals hold 9.21 electrons, and dxy + dx²−y² − (dxz + dyz)/2 − dz² is +0.03, with z along the axis of Vzz. These counts move charge from anions to cations, so they compare only between sites with like neighbours, and to about 0.03 electron. A positive imbalance makes Vzz more positive, but uneven p orbitals, which aren't counted, often outweigh it.", "At Rh1 and Rh2, a coarser mesh of k-points may change the gradient by up to a quarter, or by 0.04 × 10²¹ V/m² where it is small."]}, "run_times": {"this_property": ["Our DFT code, r²SCAN single point with electric field gradients (4 atoms, 17,640 k-points): 15 s on 16 vCPUs (AMD EPYC).", "Our DFT code, r²SCAN single point with electric field gradients (4 atoms, 6,776 k-points): 20 s on 4 vCPUs (AMD EPYC).", "Our DFT code, r²SCAN single point (4 atoms, 3,468 k-points): 16 s on 4 vCPUs (AMD EPYC).", "Together these used 6.4 vCPU-minutes."]}}